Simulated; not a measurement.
{"material": "amorphous Ta₂O₅ on monolayer MoSe₂", "family": "amorphous insulators on monolayer channels", "design": {"channel": "MoSe2", "host": "Ta", "guest": null, "share": 0.5, "nitrogen": 0}, "what": "one periodic stack of amorphous Ta₂O₅ and monolayer MoSe₂, with two interfaces", "formula": "Mo12Ta34H8O89Se24", "method": "A stack is periodic, with one perfect trigonal prismatic sheet of 12 formula units between the two faces of a film of the insulator. The film was melted and quenched alone by the learned potential PET-MAD, with every mass set to 25 u, and four hydrogens on each face, which extra anions balance (two H₂O in an oxide). Restraints kept it within 21 Å, the anions apart, and each hydrogen on an anion near its face. That potential, with D3's dispersion, laid the sheet on the film and set the stack's height. Then r²SCAN+rVV10 relaxed its atoms for up to about eight steps at Γ, and r²SCAN at one other k-point lined up the sheet and the film's middle by the potentials at their atoms. The insulator's edges are medians over 6 cells of the glass alone, which PET-MAD quenched and r²SCAN relaxed. They are from PBE0 with 1/ε∞ of exact exchange, in one snapshot of PET-MAD's zero-point and 300 K vibrations. The sheet is cut from the 2H crystal, as r²SCAN+rVV10 relaxes that. Its edges are the free sheet's in HSE06, each moved as spin–orbit coupling moves r²SCAN's. The code is our DFT code, but for the crystal, the spin–orbit shifts and the glass's ε∞, which are VASP's.", "check_against_measurements": {"summary": "This method failed its check, against 20 barriers for holes by photoemission on MoS₂ and WS₂ of one or more layers. A change of insulator was 1.31 eV off (root mean square), where 0.5 was allowed and predicting no change gives 1.28. The values were 1.0 eV off, and the worst, one each of TiO₂ and ZnO, 2.5 eV. Three changes of channel on silica were 0.95 eV off, against 0.57. Six conduction edges by internal photoemission were from 0.4 eV too low to 1.4 eV too high. These figures are from before hydrogen was tethered to the anions in the melt. The channel's gap, which the barrier for electrons subtracts, is unchecked, as are the density, the permittivity and the bonds.", "properties": {}}, "caveats": ["The barriers rest on the dipoles of the film's faces, which the potential and the assumed amount of hydrogen set, and the standard errors leave that out. The potential feels no long-range field, and nothing keeps a film unpolarised. So a stack's barriers are for the film's middle, between faces whose own can differ by 2 eV. An insulator that is grown on a sheet may meet it quite differently, and its screening of the sheet's gap isn't included.", "A stack has a gap if r²SCAN gives it over 0.3 eV at its one k-point. The others are averaged in, and the mean is unsound if they are the majority.", "By our own rule, a cell is partly crystallised if its cations' strongest Bragg peak is over half a perfect crystal's. Glassy ones have 0.15 to 0.4 of it, and some lie between.", "The hybrid's gaps of these glasses can miss those of real films by about 2 eV either way. Silica's is 9.9 eV against a measured 8.9 (Afanas'ev and Stesmans, 2000).", "The quick quench leaves defects in some films, such as molecules of water, or silicon with under four anions."], "this_stack": {"electron_barrier_ev": 0.083, "hole_barrier_ev": 3.797, "r2scan_gap_at_one_k_point_ev": 1.277}, "mean_of_all_stacks": {"electron_barrier_ev": 0.66, "hole_barrier_ev": 3.221, "percent_with_a_gap": 100.0}, "partly_crystallised": false, "strongest_bragg_peak_of_the_cations": 0.227, "closest_pair_across_without_hydrogen": {"atoms": "Se–O", "angstrom": 2.98}, "hydrogens_on_no_anion": 0, "oxygens_with_two_or_more_hydrogens": 0, "quench_ps": 14.4, "structure_from_learned_potential": {"lattice_angstrom": [[11.46, 0.0, 0.0], [-5.73, 9.924, 0.0], [0.0, 0.0, 25.976]], "sites_fractional": [["Mo", 0.158, 0.6551, 0.0758], ["Se", 0.8242, 0.3216, 0.0122], ["Se", 0.824, 0.3217, 0.1399], ["Mo", 0.3254, 0.9883, 0.0756], ["Se", 0.9909, 0.6549, 0.0125], ["Se", 0.9912, 0.6541, 0.1402], ["Mo", 0.1579, 0.1545, 0.0761], ["Se", 0.8252, 0.8202, 0.0137], ["Se", 0.8247, 0.8207, 0.1403], ["Mo", 0.3239, 0.4881, 0.0758], ["Se", 0.991, 0.1541, 0.0124], ["Se", 0.9912, 0.1554, 0.1395], ["Mo", 0.4905, 0.8209, 0.076], ["Se", 0.1574, 0.4881, 0.012], ["Se", 0.1574, 0.4886, 0.1395], ["Mo", 0.4902, 0.3209, 0.0753], ["Se", 0.1575, 0.9877, 0.0122], ["Se", 0.1605, 0.9886, 0.1395], ["Mo", 0.6571, 0.654, 0.0763], ["Se", 0.3233, 0.321, 0.0118], ["Se", 0.3246, 0.3218, 0.1391], ["Mo", 0.8253, 0.9876, 0.0765], ["Se", 0.4912, 0.6547, 0.0122], ["Se", 0.4902, 0.6545, 0.1398], ["Mo", 0.6575, 0.1551, 0.0759], ["Se", 0.3247, 0.8212, 0.0119], ["Se", 0.3246, 0.822, 0.1395], ["Mo", 0.8244, 0.4882, 0.0761], ["Se", 0.4916, 0.1555, 0.012], ["Se", 0.4909, 0.1551, 0.1395], ["Mo", 0.9924, 0.8212, 0.0767], ["Se", 0.6581, 0.4885, 0.012], ["Se", 0.6556, 0.4862, 0.1385], ["Mo", 0.9912, 0.3217, 0.076], ["Se", 0.6593, 0.9879, 0.013], ["Se", 0.6574, 0.9882, 0.1397], ["O", 0.6918, 0.9878, 0.8551], ["O", 0.8265, 0.3305, 0.5393], ["O", 0.9093, 0.4252, 0.7546], ["O", 0.0652, 0.43, 0.6165], ["O", 0.5916, 0.557, 0.4174], ["O", 0.7589, 0.53, 0.2415], ["O", 0.7764, 0.6002, 0.3473], ["Ta", 0.2356, 0.9353, 0.319], ["O", 0.7158, 0.8715, 0.3248], ["Ta", 0.3668, 0.2103, 0.7976], ["Ta", 0.6575, 0.4831, 0.2964], ["O", 0.9207, 0.2782, 0.4398], ["O", 0.5028, 0.1713, 0.5555], ["Ta", 0.4877, 0.1028, 0.6261], ["Ta", 0.4038, 0.0904, 0.4977], ["O", 0.7295, 0.4875, 0.7124], ["O", 0.5854, 0.0177, 0.596], ["O", 0.1765, 0.5853, 0.7168], ["Ta", 0.5879, 0.9491, 0.7259], ["O", 0.5679, 0.7561, 0.6001], ["O", 0.7781, 0.5318, 0.495], ["O", 0.2259, 0.7714, 0.3512], ["Ta", 0.9214, 0.8729, 0.5094], ["Ta", 0.601, 0.7138, 0.6694], ["O", 0.6938, 0.2425, 0.8188], ["O", 0.8681, 0.9326, 0.9051], ["Ta", 0.4118, 0.5435, 0.5761], ["O", 0.0701, 0.442, 0.368], ["O", 0.2733, 0.7645, 0.606], ["Ta", 0.0079, 0.2389, 0.6124], ["O", 0.3384, 0.6149, 0.3976], ["Ta", 0.547, 0.4083, 0.6836], ["O", 0.3086, 0.2554, 0.2681], ["O", 0.9348, 0.217, 0.6786], ["O", 0.4171, 0.4172, 0.8068], ["Ta", 0.0324, 0.2617, 0.3812], ["O", 0.8807, 0.7858, 0.8276], ["O", 0.0464, 0.8158, 0.2943], ["Ta", 0.9733, 0.6838, 0.8335], ["O", 0.3434, 0.5806, 0.6422], ["O", 0.5193, 0.6169, 0.5152], ["O", 0.4911, 0.0051, 0.6872], ["O", 0.1473, 0.3249, 0.2465], ["O", 0.0606, 0.0476, 0.5071], ["O", 0.5916, 0.804, 0.4275], ["O", 0.3997, 0.077, 0.3597], ["O", 0.3214, 0.4277, 0.4621], ["Ta", 0.1191, 0.1499, 0.282], ["O", 0.6917, 0.3721, 0.4088], ["O", 0.7912, 0.5268, 0.8242], ["O", 0.5063, 0.5046, 0.2846], ["O", 0.5102, 0.0217, 0.9101], ["O", 0.543, 0.5253, 0.628], ["O", 0.8812, 0.006, 0.7898], ["Ta", 0.7032, 0.9506, 0.3859], ["O", 0.973, 0.5908, 0.4094], ["O", 0.8832, 0.7643, 0.4511], ["Ta", 0.741, 0.3983, 0.7734], ["O", 0.5854, 0.2768, 0.6499], ["O", 0.3163, 0.9596, 0.2601], ["O", 0.3099, 0.0572, 0.6345], ["Ta", 0.9458, 0.1696, 0.7488], ["O", 0.491, 0.9358, 0.7897], ["O", 0.7052, 0.0523, 0.4948], ["O", 0.5318, 0.5557, 0.723], ["Ta", 0.6242, 0.9153, 0.5509], ["O", 0.1183, 0.2151, 0.4306], ["O", 0.3598, 0.2878, 0.683], ["O", 0.7671, 0.8736, 0.528], ["O", 0.0575, 0.2788, 0.5297], ["O", 0.0838, 0.1402, 0.7261], ["Ta", 0.805, 0.5683, 0.4176], ["O", 0.0467, 0.3264, 0.7869], ["O", 0.1582, 0.0523, 0.3301], ["O", 0.075, 0.792, 0.8906], ["Ta", 0.4553, 0.5877, 0.7868], ["O", 0.2768, 0.915, 0.5159], ["O", 0.2173, 0.3392, 0.3452], ["O", 0.0354, 0.5475, 0.8498], ["O", 0.434, 0.1248, 0.8364], ["O", 0.5038, 0.7468, 0.7307], ["O", 0.2739, 0.0842, 0.7455], ["O", 0.3133, 0.3615, 0.5598], ["O", 0.9724, 0.1574, 0.3209], ["O", 0.6111, 0.3019, 0.3137], ["O", 0.8518, 0.1156, 0.5774], ["O", 0.9574, 0.7998, 0.5699], ["Ta", 0.2569, 0.7344, 0.5315], ["O", 0.5363, 0.3098, 0.7563], ["Ta", 0.0947, 0.5225, 0.7852], ["Ta", 0.5796, 0.1956, 0.3753], ["O", 0.774, 0.7296, 0.6692], ["O", 0.0562, 0.6249, 0.5426], ["Ta", 0.2088, 0.2644, 0.4947], ["O", 0.5269, 0.1219, 0.4474], ["O", 0.6612, 0.0883, 0.3666], ["O", 0.2869, 0.5727, 0.8022], ["O", 0.8699, 0.0449, 0.4106], ["O", 0.2071, 0.6856, 0.4611], ["O", 0.0416, 0.6632, 0.6545], ["O", 0.6912, 0.9068, 0.6781], ["O", 0.8091, 0.5522, 0.6062], ["O", 0.0706, 0.6973, 0.776], ["Ta", 0.8682, 0.212, 0.5053], ["Ta", 0.8713, 0.5138, 0.5477], ["Ta", 0.1818, 0.6018, 0.6463], ["O", 0.7451, 0.1025, 0.7479], ["O", 0.3137, 0.594, 0.2793], ["Ta", 0.9368, 0.7408, 0.64], ["Ta", 0.3082, 0.4264, 0.2845], ["O", 0.3231, 0.1888, 0.4816], ["O", 0.2831, 0.5843, 0.5452], ["Ta", 0.1951, 0.1004, 0.681], ["Ta", 0.4766, 0.6041, 0.4429], ["Ta", 0.7817, 0.881, 0.8403], ["O", 0.2165, 0.1841, 0.8381], ["O", 0.4599, 0.8333, 0.5189], ["O", 0.6043, 0.7176, 0.8259], ["O", 0.054, 0.914, 0.6685], ["Ta", 0.5781, 0.0645, 0.8417], ["O", 0.0211, 0.9999, 0.2382], ["Ta", 0.1762, 0.6227, 0.3935], ["O", 0.1192, 0.1699, 0.6262], ["H", 0.0081, 0.7227, 0.285], ["H", 0.7958, 0.8932, 0.3054], ["H", 0.0178, 0.9168, 0.2519], ["H", 0.3435, 0.688, 0.2783], ["H", 0.1895, 0.2503, 0.8435], ["H", 0.1424, 0.7818, 0.909], ["H", 0.5475, 0.9812, 0.9325], ["H", 0.9388, 0.9121, 0.9123]]}, "structure_after_r2scan": {"lattice_angstrom": [[11.46, 0.0, 0.0], [-5.73, 9.924, 0.0], [0.0, 0.0, 25.976]], "sites_fractional": [["Mo", 0.1092, 0.6081, 0.0826], ["Se", 0.776, 0.2753, 0.0189], ["Se", 0.7758, 0.2748, 0.1471], ["Mo", 0.2773, 0.9417, 0.0821], ["Se", 0.9422, 0.6075, 0.0187], ["Se", 0.9429, 0.6079, 0.1471], ["Mo", 0.1089, 0.1078, 0.0826], ["Se", 0.7751, 0.7733, 0.0195], ["Se", 0.7769, 0.7749, 0.1473], ["Mo", 0.2754, 0.4411, 0.0831], ["Se", 0.9425, 0.1084, 0.0188], ["Se", 0.9428, 0.1087, 0.1467], ["Mo", 0.4424, 0.7741, 0.0829], ["Se", 0.1093, 0.4412, 0.0189], ["Se", 0.1088, 0.4419, 0.147], ["Mo", 0.4421, 0.2744, 0.0827], ["Se", 0.1089, 0.9411, 0.0185], ["Se", 0.1111, 0.9405, 0.1457], ["Mo", 0.6092, 0.6075, 0.0835], ["Se", 0.2755, 0.2749, 0.0188], ["Se", 0.2751, 0.2738, 0.1467], ["Mo", 0.7766, 0.9414, 0.0829], ["Se", 0.4428, 0.6073, 0.0193], ["Se", 0.4423, 0.6076, 0.1474], ["Mo", 0.6091, 0.1088, 0.0828], ["Se", 0.2764, 0.7742, 0.0185], ["Se", 0.276, 0.7751, 0.1466], ["Mo", 0.7757, 0.4414, 0.0831], ["Se", 0.4431, 0.1094, 0.0186], ["Se", 0.4423, 0.1082, 0.1469], ["Mo", 0.9426, 0.7739, 0.0828], ["Se", 0.6092, 0.4417, 0.0191], ["Se", 0.6081, 0.4398, 0.1471], ["Mo", 0.9425, 0.2751, 0.0829], ["Se", 0.6095, 0.9414, 0.0192], ["Se", 0.6093, 0.9416, 0.1467], ["O", 0.7031, 0.9961, 0.8512], ["O", 0.8463, 0.3479, 0.5403], ["O", 0.9284, 0.4446, 0.7453], ["O", 0.0928, 0.4402, 0.6172], ["O", 0.5548, 0.5254, 0.4025], ["O", 0.7281, 0.5406, 0.2579], ["O", 0.7916, 0.639, 0.358], ["Ta", 0.2679, 0.9628, 0.3286], ["O", 0.7288, 0.8896, 0.319], ["Ta", 0.3835, 0.2248, 0.7942], ["Ta", 0.6399, 0.5095, 0.3148], ["O", 0.9224, 0.2887, 0.4387], ["O", 0.457, 0.1288, 0.5462], ["Ta", 0.4822, 0.1024, 0.6186], ["Ta", 0.4094, 0.0973, 0.4773], ["O", 0.7397, 0.491, 0.7024], ["O", 0.5954, 0.031, 0.5931], ["O", 0.2003, 0.6116, 0.7071], ["Ta", 0.5915, 0.9593, 0.7221], ["O", 0.5939, 0.7602, 0.5896], ["O", 0.8003, 0.5442, 0.4907], ["O", 0.2668, 0.7973, 0.3568], ["Ta", 0.9476, 0.8916, 0.5104], ["Ta", 0.6011, 0.7204, 0.6642], ["O", 0.7164, 0.2566, 0.8107], ["O", 0.8601, 0.9131, 0.9064], ["Ta", 0.4309, 0.5592, 0.5689], ["O", 0.08, 0.45, 0.3638], ["O", 0.2918, 0.7944, 0.5962], ["Ta", 0.0172, 0.2456, 0.6119], ["O", 0.3466, 0.5912, 0.373], ["Ta", 0.552, 0.4129, 0.6782], ["O", 0.3282, 0.3055, 0.2734], ["O", 0.943, 0.2234, 0.6775], ["O", 0.4348, 0.4291, 0.8034], ["Ta", 0.0376, 0.2686, 0.3829], ["O", 0.8953, 0.8023, 0.8172], ["O", 0.0882, 0.8401, 0.299], ["Ta", 0.9872, 0.7006, 0.8248], ["O", 0.3872, 0.6217, 0.642], ["O", 0.5154, 0.6141, 0.5047], ["O", 0.5002, 0.0236, 0.6834], ["O", 0.1429, 0.3442, 0.2642], ["O", 0.0944, 0.0624, 0.5135], ["O", 0.5786, 0.7956, 0.4171], ["O", 0.4143, 0.0848, 0.3844], ["O", 0.3057, 0.4327, 0.4578], ["Ta", 0.1443, 0.1774, 0.2899], ["O", 0.7543, 0.4057, 0.4026], ["O", 0.8069, 0.5407, 0.8151], ["O", 0.5031, 0.5492, 0.298], ["O", 0.5447, 0.0583, 0.9078], ["O", 0.5458, 0.5273, 0.6227], ["O", 0.9088, 0.0369, 0.7969], ["Ta", 0.702, 0.9532, 0.3815], ["O", 0.0267, 0.6274, 0.4065], ["O", 0.9245, 0.7836, 0.4534], ["Ta", 0.7582, 0.41, 0.7655], ["O", 0.5774, 0.282, 0.6369], ["O", 0.3675, 0.0058, 0.2744], ["O", 0.3057, 0.0565, 0.634], ["Ta", 0.9601, 0.1828, 0.7487], ["O", 0.5016, 0.9521, 0.7869], ["O", 0.7141, 0.0636, 0.494], ["O", 0.5397, 0.5625, 0.7181], ["Ta", 0.6479, 0.9334, 0.5512], ["O", 0.0978, 0.2041, 0.4373], ["O", 0.3644, 0.2923, 0.682], ["O", 0.7926, 0.8951, 0.5238], ["O", 0.0629, 0.2848, 0.53], ["O", 0.0924, 0.1482, 0.7254], ["Ta", 0.8548, 0.5958, 0.4168], ["O", 0.0646, 0.3486, 0.7807], ["O", 0.1965, 0.0828, 0.3363], ["O", 0.0716, 0.7945, 0.8862], ["Ta", 0.473, 0.5998, 0.7833], ["O", 0.2894, 0.9087, 0.4877], ["O", 0.218, 0.3295, 0.3564], ["O", 0.0518, 0.5645, 0.8398], ["O", 0.4577, 0.1468, 0.8324], ["O", 0.5243, 0.7611, 0.7303], ["O", 0.2826, 0.0897, 0.7447], ["O", 0.325, 0.3732, 0.5562], ["O", 0.9759, 0.1533, 0.3269], ["O", 0.5818, 0.3193, 0.3276], ["O", 0.8562, 0.1211, 0.5769], ["O", 0.9716, 0.8119, 0.5712], ["Ta", 0.2814, 0.7541, 0.5229], ["O", 0.5513, 0.3205, 0.7498], ["Ta", 0.1154, 0.5439, 0.7764], ["Ta", 0.607, 0.2224, 0.3808], ["O", 0.775, 0.7347, 0.6651], ["O", 0.0794, 0.6442, 0.5309], ["Ta", 0.2165, 0.2702, 0.4941], ["O", 0.5877, 0.1929, 0.455], ["O", 0.6732, 0.1043, 0.3653], ["O", 0.3031, 0.5867, 0.7949], ["O", 0.8566, 0.0302, 0.4146], ["O", 0.2596, 0.661, 0.4559], ["O", 0.0567, 0.6689, 0.6436], ["O", 0.6787, 0.9131, 0.6672], ["O", 0.8196, 0.5634, 0.6008], ["O", 0.0901, 0.7193, 0.7681], ["Ta", 0.8778, 0.2237, 0.5047], ["Ta", 0.895, 0.5325, 0.5446], ["Ta", 0.2116, 0.6233, 0.6364], ["O", 0.7558, 0.1, 0.744], ["O", 0.2961, 0.6125, 0.273], ["Ta", 0.9441, 0.7442, 0.6398], ["Ta", 0.3071, 0.4608, 0.2993], ["O", 0.3379, 0.2086, 0.4713], ["O", 0.2891, 0.5964, 0.5534], ["Ta", 0.2014, 0.102, 0.6814], ["Ta", 0.4639, 0.5963, 0.4304], ["Ta", 0.7953, 0.8911, 0.8392], ["O", 0.2369, 0.1963, 0.8365], ["O", 0.4809, 0.8456, 0.5182], ["O", 0.6197, 0.7268, 0.8235], ["O", 0.057, 0.9129, 0.6717], ["Ta", 0.5991, 0.082, 0.8382], ["O", 0.0522, 0.0269, 0.246], ["Ta", 0.1981, 0.6309, 0.3877], ["O", 0.123, 0.1716, 0.6261], ["H", 0.0625, 0.755, 0.2828], ["H", 0.8159, 0.9303, 0.302], ["H", 0.0525, 0.945, 0.2582], ["H", 0.3739, 0.6954, 0.263], ["H", 0.2091, 0.2557, 0.8508], ["H", 0.1377, 0.7913, 0.9081], ["H", 0.5709, 0.0133, 0.933], ["H", 0.9296, 0.8942, 0.9179]]}, "definitions": "The barrier for holes is the channel's valence edge less the insulator's, and that for electrons is the insulator's conduction edge less the channel's. By our own rule, the glass's valence edge passes over one filled level for every 20 anions, which in oxides usually puts it 0.2 to 0.7 eV under the highest, and with nitrogen can put it further. Its conduction edge passes over up to as many empty levels that are spread over fewer than ten atoms.", "run_times": ["r²SCAN and HSE06 on the channel in our DFT code, 2 runs (3 to 12 atoms): 10 to 58 s each on 16 vCPUs (AMD EPYC).", "melt, quench and vibrations of the glass with PET-MAD, 6 runs (98 atoms): 900 to 1,981 s each on 4 vCPUs (AMD EPYC, Intel Xeon).", "r²SCAN relaxation of the glass in our DFT code, 6 runs (98 atoms): 135 to 507 s each on 16 vCPUs (AMD EPYC, Intel Xeon).", "levels of the glass in our DFT code, once with HSE06 and twice with dielectric-dependent PBE0, 6 runs (98 atoms): 205 to 414 s each on 16 vCPUs (AMD EPYC).", "melt and quench of the film with PET-MAD, 16 runs (131 atoms): 1,099 to 2,170 s each on 4 vCPUs (AMD EPYC, Intel Xeon).", "relaxation of the sheet on the film with PET-MAD and D3, 16 runs (167 atoms): 329 to 909 s each on 4 vCPUs (AMD EPYC, Intel Xeon).", "r²SCAN+rVV10 relaxation of the stack in our DFT code, 16 runs (167 atoms): 90 to 178 s each on 16 vCPUs (AMD EPYC)."]}